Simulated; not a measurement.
{"material": "amorphous Si₄₀Sr₄₀B₂₀ oxide", "family": "silicate glasses and oxynitrides", "design": {"base": "Si", "second": "B", "second_percent": 20, "third": "Sr", "third_percent": 40, "fourth": null, "fourth_percent": 0, "nitrogen": 0}, "nominal_atomic_percent": {"B": 8.0, "O": 60.0, "Si": 16.0, "Sr": 16.0}, "method": "The learned potential PET-MAD-S 1.6 cooled 6 melts of about 100 atoms (starting temperature 4000 to 4400 K) at 110 to 120 K/ps, with its pressure corrected to DFT's, to 45% of their starting temperature, and then to 300 K in a few ps. r²SCAN+rVV10 then relaxed each glass's atoms and volume at 0 K. Springs kept the hot anions from pairing. So fast a quench leaves more disorder than a real glass has, and the composition may really crystallise or unmix. VASP then calculated the cells in r²SCAN+rVV10 at one k-point, without spin. A cell counts as relaxed if no force is over 0.15 eV/Å. A learned potential proposes how the ions follow a strain or a field, and directions in which it slides are pinned. That can leave one cell's modulus a fifth too high. The moduli are Voigt's averages, an upper bound. Neighbours are counted within 1.32 times the cation's usual distance to its three nearest anions, and their means are over the cations. The mean bond length averages each kind of bond's median. The formation energy is from the elements' crystals and molecules, whose runs had their own cutoff and k-meshes, with no correction. The electrons' responses are plain r²SCAN's. The spectrum is of independent electrons on a finer mesh, with the empty bands raised by HSE06's shift. Tauc's line is fitted where α is 30,000 to 200,000 per cm, and no gap is given where it ends well below the cells' lowest transitions. The index is at 633 nm, from ε∞ in a finite field, with that spectrum's dispersion.", "check_against_measurements": {"summary": "Against measurements on dense films and bulk glasses of oxides and oxynitrides, this method's mean error, and its root-mean-square error in a change, were: density 1% low and 5% (45 cases); Young's modulus 18% low and 21% (29 cases); index 1% high and 3% (34 cases); dielectric constant κ 3% low and 37% (76 cases); Tauc gap 13% low and 23% (31 cases, and 1 with no value). Over amorphous materials of all sorts, they were 1% high and 2% for 50 bond lengths, and 1% high and 13% for 53 coordination numbers. No formation energy or thermal conductivity was compared.", "properties": {"density": {"bar": "met", "least_change_taken_as_resolved": "12%"}, "Young's modulus": {"bar": "missed, with an error in a change of 21% (23% among films), against a bar of 11% and 64% for predicting no change", "least_change_taken_as_resolved": "26%"}, "refractive index": {"bar": "missed, with an error in a change of 4.1% among films, against a bar of 3.5% and 19% for predicting no change", "least_change_taken_as_resolved": "7%"}, "dielectric constant κ": {"bar": "missed, with an error in a change of 37% (45% among films), against a bar of 15% and 90% for predicting no change", "least_change_taken_as_resolved": "57%"}, "Tauc gap": {"bar": "missed, with an error in a change of 23%, against a bar of 9% and 39% for predicting no change", "least_change_taken_as_resolved": "26%"}, "mean bond length": {"bar": "missed, with an error in a change of 2.7% among films, against a bar of 2% and 22% for predicting no change", "least_change_taken_as_resolved": "4%"}, "mean coordination number": {"bar": "missed, with an error in a change of 13% (15% among films), against a bar of 10% and 69% for predicting no change", "least_change_taken_as_resolved": "17%"}}}, "density_g_per_cm3": {"mean": 3.35, "standard_error": 0.033, "cells": 6}, "youngs_modulus_gpa": {"mean": 57.547, "standard_error": 5.279, "cells": 6}, "refractive_index": {"mean": 1.612, "standard_error": 0.008, "cells": 4}, "static_dielectric_constant": {"mean": 7.734, "standard_error": 0.297, "cells": 4}, "tauc_gap_ev": {"mean": 6.15, "standard_error": 0.056, "cells": 4}, "mean_coordination": {"mean": 4.933, "standard_error": 0.03, "cells": 6}, "mean_bond_length_angstrom": {"mean": 2.123, "standard_error": 0.005, "cells": 6}, "formation_energy_ev_per_atom": {"mean": -3.074, "standard_error": 0.004, "cells": 6}, "reuss_lower_bound_on_youngs_modulus_gpa": 48.884, "neighbours": {"B": {"O": {"number": 3.042, "median_distance_angstrom": 1.383}}, "O": {"B": {"number": 0.406, "median_distance_angstrom": 1.383}, "Si": {"number": 1.069, "median_distance_angstrom": 1.631}, "Sr": {"number": 1.814, "median_distance_angstrom": 2.579}}, "Si": {"O": {"number": 4.01, "median_distance_angstrom": 1.631}}, "Sr": {"O": {"number": 6.802, "median_distance_angstrom": 2.579}}}, "spectrum": {"note": "Near and below the gap it includes the defect states that so fast a quench leaves.", "photon_energy_ev": [5.1, 5.6, 6.1, 6.6, 7.1, 7.6, 8.1, 8.6, 9.1], "epsilon_2": [0.0, 0.002, 0.025, 0.093, 0.219, 0.414, 0.715, 1.165, 1.59]}, "notes_on_the_results": {"remarks": ["HSE06's highest filled and lowest empty levels at Γ, which may be a defect's, lie 5.64, 5.31, 5.41, 5.39 eV apart in the cells. It puts the six levels on each side of the gap 1.14 eV further apart, on average, than r²SCAN does.", "Tauc's line is fitted to the cells' mean r²SCAN spectrum of independent electrons, raised by that much, where α is 30,000 to 200,000 cm⁻¹. α first reaches 10,000 cm⁻¹ at 6.35 eV and 100,000 cm⁻¹ at 7.80 eV.", "The cells' own indices are 1.632, 1.606, 1.614, 1.595, and those cells' mean density is 3.353 g/cm³."]}, "run_times": ["melt and quench on the learned potential PET-MAD-S 1.6 (with VASP's single points, to correct its pressure), 6 runs (100 atoms): 6,769 to 8,503 s each on 4 vCPUs (AMD EPYC).", "r²SCAN+rVV10 relaxation in VASP, 6 runs (100 atoms): 274 to 1,514 s each on 16 vCPUs (AMD EPYC, Intel Xeon).", "r²SCAN response to a field in VASP, 4 runs (100 atoms): 873 to 2,638 s each on 16 vCPUs (AMD EPYC, Intel Xeon).", "r²SCAN+rVV10 force constants in VASP, 4 runs (100 atoms): 446 to 842 s each on 16 vCPUs (AMD EPYC, Intel Xeon).", "r²SCAN+rVV10 elastic constants in VASP, 6 runs (100 atoms): 1,023 to 1,268 s each on 16 vCPUs (AMD EPYC).", "HSE06 levels in VASP, 4 runs (100 atoms): 162 to 243 s each on 16 vCPUs (AMD EPYC, Intel Xeon).", "r²SCAN optical spectrum in VASP, 4 runs (100 atoms): 453 to 1,139 s each on 16 vCPUs (AMD EPYC, Intel Xeon)."]}